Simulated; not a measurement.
{"formula": "CuAlTeS", "space_group": "I2_12_12_1", "property": "relaxed structure and formation energy", "method": {"name": "r²SCAN", "program": "dft", "known_error": "On compounds other than oxides and halides in our tests, it missed measured formation enthalpies by 0.06 eV per atom and volumes by 1.6% on average. Its competing phases and elements may have used any of our builds. Put on one zero, their energies agreed within 0.13 meV per atom in nine of ten, but about one magnetic run in fifty ended in another state."}, "notes": ["A learned potential took the relaxation's first steps, and DFT finished it. No distortion of lower symmetry was looked for, except any that an order of spins or orbitals brings, so the crystal may be unstable against one.", "The values with spin–orbit coupling rest on a further run, with no atom moved. All the others leave it out.", "The hull is built from a list of measured and predicted phases of these elements, in the same method. Most of those were relaxed by a learned potential and then loosely by DFT, which in a few left the potential's cell as it was.", "In our tests the cohesive energies of 22 transition metals missed by 0.4 eV per atom on average, and a compound carries its elements' errors in proportion.", "The formation energy is relative to fcc Cu, fcc Al, trigonal Te and orthorhombic S₈.", "Our list of phases has no other structure of this formula, so none was compared.", "r²SCAN puts Cu's and Ag's filled d levels too high, so such a compound's gap is typically 0.6 to 1.1 eV too narrow, and can close."], "values": {"formation_energy_eV_per_atom": -0.627, "energy_above_hull_meV_per_atom": 71, "cohesive_energy_eV_per_atom": 3.8, "band_gap_eV": 1.18, "gap_is_direct": true, "least_direct_gap_eV": 1.18, "density_g_per_cm3": 4.6, "volume_Å3_per_atom": 22.6, "magnetic_order": "none", "formation_energy_with_spin_orbit_eV_per_atom": -0.621, "band_gap_with_spin_orbit_eV": 1.11, "least_direct_gap_with_spin_orbit_eV": 1.11, "dimensions_of_bonding": 3, "is_polar": false, "nearest_neighbours_Å": {"Al–S": 2.31, "Cu–S": 2.35, "Cu–Te": 2.57}, "neighbours": {"Cu": "2 S at 2.35 Å and 2 Te at 2.57 Å [CuS₂Te₂ tetrahedron, angles 99 to 123°]", "Al": "2 S at 2.31 Å (115° apart) and 2 Te at 2.59 Å [AlS₂Te₂ tetrahedron, angles 106 to 115°]", "Te": "2 Cu at 2.57 Å and 2 Al at 2.59 Å", "S": "2 Al at 2.31 Å and 2 Cu at 2.35 Å"}, "shortest_distances_of_other_pairs_Å": {"Cu–Cu": 3.63, "Cu–Al": 3.7, "Al–Al": 3.76}, "lowest_mixture_of_other_formulas": [{"formula": "CuAlS2", "space_group": "I-42d", "share_of_atoms": 0.5, "formation_energy_eV_per_atom": -0.971, "structure_is_from": "the Materials Project"}, {"formula": "CuAlTe2", "space_group": "I-42d", "share_of_atoms": 0.5, "formation_energy_eV_per_atom": -0.425, "structure_is_from": "the Materials Project"}], "energy_above_that_mixture_meV_per_atom": 71}, "structure": {"cell": {"a": 5.676, "b": 5.689, "c": 11.198}, "sites": [["Cu", "4c", 0, 0.25, 0.1009], ["Al", "4c", 0, 0.25, 0.6105], ["Te", "4a", 0.2376, 0, 0.25], ["S", "4b", 0.25, 0.5139, 0]], "relaxed_in": "r²SCAN", "before_relaxation": {"source": "a calculated one from the Open Quantum Materials Database", "space_group": "I2_12_12_1", "cell": {"a": 5.706, "b": 5.708, "c": 11.285}, "sites": [["Cu", "4c", 0, 0.25, 0.1009], ["Al", "4c", 0, 0.25, 0.6105], ["Te", "4a", 0.2369, 0, 0.25], ["S", "4b", 0.25, 0.5135, 0]]}}, "notes_on_the_results": {"notes": ["Through its 2 Te and 2 S, Cu shares corners with 4 Cu (Cu–S/Te–Cu 101 to 117°) and 8 Al. Through its 2 Te and 2 S, Al shares corners with 8 Cu and 4 Al (Al–S/Te–Al 109 to 110°).", "No moments survive from a start with parallel spins.", "The band gap is direct, at Γ."]}, "run_times": {"relaxation_and_ground_state": ["The learned potential PET-MAD, first guess at the structure, which DFT may not use (8 atoms): 17 s on 4 vCPUs (AMD EPYC).", "r²SCAN single point, 3 runs (8 atoms): from 7 s (32 k-points) to 16 s (48 k-points, spin-polarised) on 4 vCPUs (AMD EPYC), summing to 36 s.", "r²SCAN relaxation (8 atoms, 48 k-points, 6 steps): 14 s on 4 vCPUs (AMD EPYC).", "r²SCAN single point with band energies, 2 runs (8 atoms, 48 k-points): 10 s (bands at 18 k-points) and 17 s (bands at 76 k-points) on 4 vCPUs (AMD EPYC).", "r²SCAN+SOC single point with band energies (8 atoms, 32 k-points, bands at 9 k-points): 19 s on 4 vCPUs (AMD EPYC).", "Together these used 7.5 vCPU-minutes."]}}